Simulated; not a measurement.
{"formula": "Tl3TaSe3S", "space_group": "R3m", "property": "band gap", "method": {"name": "HSE06, without phonons or spin–orbit coupling, but for the values that name the coupling", "program": "dft", "known_error": "In our tests on 56 compounds of Tl, Pb or Bi, HSE06 without spin–orbit coupling missed the measured gap by 0.5 eV on average, and was usually too wide."}, "notes": ["The change that spin–orbit coupling makes to the gap is from HSE06 made self-consistent with it.", "In our tests on 16 gaps under 4 eV, HSE06 with the coupling was 0.2 eV narrower than measured on average, and it can be 1 eV narrower in an ionic crystal.", "Coordinates of k are in the reciprocal axes of the conventional cell."], "structure": {"cell": {"a": 11.182, "c": 6.631}, "sites": [["Tl", "9b", 0.1596, 0.8404, 0], ["Ta", "3a", 0, 0, 0.6434], ["Se", "9b", 0.1178, 0.8822, 0.5282], ["S", "3a", 0, 0, 0.9839]], "relaxed_in": "r²SCAN+rVV10", "starting_structure": "a calculated one from the Open Quantum Materials Database"}, "values": {"band_gap_eV": 2.68, "gap_type": "direct", "valence_top_at": "zone-boundary point k = (0.5, 0, 0.5)", "conduction_bottom_at": "zone-boundary point k = (0.5, 0, 0.5)", "least_direct_gap_eV": 2.68, "band_gap_with_spin_orbit_eV": 2.26, "gap_type_with_spin_orbit": "indirect", "least_direct_gap_with_spin_orbit_eV": 2.4}, "ground_state": {"method": "r²SCAN+rVV10", "program": "dft", "energy_above_hull_meV_per_atom": 0, "band_gap_eV": 2.33, "band_gap_with_spin_orbit_eV": 1.91, "magnetic_order": "none"}, "run_times": {"this_property": ["HSE06 single point with band energies, 2 runs (8 atoms, bands at 3 k-points): 14 s (3×3×3 k-mesh) and 21 s (54 k-points) on 16 vCPUs (AMD EPYC).", "HSE06+SOC single point with band energies (8 atoms, 3×3×3 k-mesh, bands at 3 k-points): 2.2 min on 16 vCPUs (AMD EPYC).", "Together these used 45 vCPU-minutes."]}}